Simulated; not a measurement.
{"formula": "Y8PtSe4S3", "space_group": "R-3m", "property": "plasma frequency and Fermi velocity", "method": {"name": "r²SCAN", "program": "The DFT code and BoltzTraP2 26.3.1", "known_error": "In our tests on 28 metals, its plasma frequencies missed the measured ones by 13% in the median and were mostly too high, most of all in the magnets Fe and FeSn, at 1.7 and 2.6 times the measured."}, "notes": ["BoltzTraP2 interpolated the bands from 1156 irreducible k-points. The sums over the Fermi surface are at 300 K, without spin–orbit coupling. The plasma frequency is Drude's, unscreened. All electrons are taken to have one mean free path λ, which isn't calculated. Correlations that make electrons heavier are left out."], "structure": {"cell": {"a": 8.04, "c": 19.93}, "sites": [["Y", "6c", 0, 0, 0.2567], ["Y", "18h", 0.164, 0.836, 0.0771], ["Pt", "3a", 0, 0, 0], ["Se", "3b", 0, 0, 0.5], ["Se", "9d", 0.5, 0, 0.5], ["S", "9e", 0.5, 0, 0]], "relaxed_in": "r²SCAN", "starting_structure": "a calculated one from the Alexandria database"}, "values": {"plasma_frequency_eV": 2.63, "rms_fermi_velocity_1e5_m_per_s": 4.28, "resistivity_times_mean_free_path_1e-16_ohm_m2": 34.7, "lowest_plasma_frequency_eV": 2.6, "highest_plasma_frequency_eV": 2.69, "resistivity_times_mean_free_path_along_best_axis_1e-16_ohm_m2": 32.1, "resistivity_times_mean_free_path_along_worst_axis_1e-16_ohm_m2": 36.2}, "ground_state": {"method": "r²SCAN", "program": "dft", "energy_above_hull_meV_per_atom": 7, "magnetic_order": "none"}, "notes_on_the_results": {"notes": ["The plasma frequency is 2.60 eV in the ab plane and 2.69 along c, with a root mean square of 2.63. On their own k-mesh, these sums have 0.34 states per eV and atom at the Fermi level.", "The resistivity times λ is 36.2 × 10⁻¹⁶ Ω m² in the ab plane and 32.1 along c, with a harmonic mean of 34.7."]}, "run_times": {"this_property": ["r²SCAN single point with band energies, 9 runs (16 atoms, 5×5×5 k-mesh): from 12 s (bands at 32 k-points) to 91 s (bands at 1,156 k-points) on 16 vCPUs (AMD EPYC), summing to 5.0 min.", "BoltzTraP2, band interpolation and Boltzmann transport, 5 runs (16 atoms, 7 bands): from 3 s (32 irreducible k-points) to 9 s (1,156 irreducible k-points) on 4 vCPUs (AMD EPYC), summing to 22 s.", "Together these used 82 vCPU-minutes."]}}